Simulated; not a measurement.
{"formula": "Ca2AgSi", "space_group": "P2_1/m", "property": "electric field gradients and quadrupole couplings", "method": {"name": "r²SCAN", "program": "dft", "known_error": "In our tests on 74 crystals, 83 quadrupole couplings of various elements lay typically 10% from the measured ones, and within 25% four times in five, though small ones can be far off."}, "notes": ["The gradients are for atoms at rest. Vzz is the tensor's principal value of largest size. A coupling is the size of eQVzz/h, for the isotope's tabulated quadrupole moment Q (Stone, IAEA, INDC(NDS)-0833, 2021). A site's number counts its element's sites in the structure's order."], "caution": "Some of these results are doubtful; see the notes after them.", "values": {"sites": {"Ca1": {"Vzz_1e21_V_per_m2": -0.41, "asymmetry": 0.92, "Vzz_axis": "at 65° to its shortest bond (to Ag)", "isotope": "43Ca", "quadrupole_coupling_size_MHz": 0.402, "highest_NQR_line_MHz": 0.078}, "Ca2": {"Vzz_1e21_V_per_m2": -0.6, "asymmetry": 0.7, "Vzz_axis": "towards a neighbouring Si", "isotope": "43Ca", "quadrupole_coupling_size_MHz": 0.588, "highest_NQR_line_MHz": 0.12}, "Ag": {"Vzz_1e21_V_per_m2": 16.3, "asymmetry": 0.94}, "Si": {"Vzz_1e21_V_per_m2": 1.46, "asymmetry": 0.08}}}, "structure": {"cell": {"a": 5.854, "b": 4.502, "c": 8.273, "beta": 110.16}, "sites": [["Ca", "2e", 0.2073, 0.25, 0.4303], ["Ca", "2e", 0.7187, 0.25, 0.9262], ["Ag", "2e", 0.6596, 0.25, 0.2768], ["Si", "2e", 0.1518, 0.25, 0.7876]], "relaxed_in": "r²SCAN", "starting_structure": "a calculated one from the Alexandria database"}, "ground_state": {"method": "r²SCAN", "program": "dft", "energy_above_hull_meV_per_atom": 60, "magnetic_order": "none"}, "notes_on_the_results": {"notes": ["At Ag and Si, a coarser mesh of k-points may change the gradient by up to a quarter, or by 0.04 × 10²¹ V/m² where it is small.", "Where the asymmetry is near 1, Vzz's sign and axis say little."]}, "run_times": {"this_property": ["r²SCAN single point with electric field gradients, 2 runs (8 atoms): 22 s (880 k-points) and 52 s (1,944 k-points) on 16 vCPUs (Intel Xeon)."]}}